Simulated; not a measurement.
{"formula": "W2MoSe4S2", "space_group": "P3m1", "property": "band gap under pressure", "method": {"name": "r²SCAN+rVV10, from cells of slightly less and more volume with the shape and atoms relaxed, at 0 K", "program": "dft", "known_error": "In our tests of r²SCAN on nine mostly stiff crystals without moments, the gap's dE/d ln V was on average 1.0 eV from the measured one and its dE/dP 7 meV per GPa, though a soft crystal's error per GPa can be many times that."}, "notes": ["Its molecules, chains or layers are only weakly bound to one another, so the modulus, and any slope per GPa, is rough.", "The slopes leave out spin–orbit coupling, which can change them.", "The remaining notes are on the crystal's structure and ground state.", "With spin–orbit coupling a gap in r²SCAN+rVV10 is usually too narrow, so it needn't be nearer the real one than the gap without."], "caution": "Some of these results are doubtful; see the notes after them.", "structure": {"cell": {"a": 3.254, "c": 19.984}, "sites": [["W", "1a", 0, 0, 0], ["W", "1b", "1/3", "2/3", 0.32], ["Mo", "1a", 0, 0, 0.6505], ["Se", "1a", 0, 0, 0.2358], ["Se", "1a", 0, 0, 0.4042], ["Se", "1b", "1/3", "2/3", 0.5667], ["Se", "1b", "1/3", "2/3", 0.7344], ["S", "1b", "1/3", "2/3", 0.0768], ["S", "1b", "1/3", "2/3", 0.9232]], "relaxed_in": "r²SCAN+rVV10", "starting_structure": "a calculated one from the Alexandria database"}, "values": {"gap_slope_with_pressure_meV_per_GPa": null, "gap_slope_with_log_volume_eV": null, "least_direct_gap_slope_with_log_volume_eV": -1.49, "hydrostatic_bulk_modulus_GPa": 35.4}, "ground_state": {"method": "r²SCAN+rVV10", "program": "dft", "energy_above_hull_meV_per_atom": 21, "band_gap_eV": 0.77, "band_gap_with_spin_orbit_eV": 0.64, "magnetic_order": "none"}, "notes_on_the_results": {"notes": ["With 2% less and more volume (steps of 0.02 in ln V), and the shape and atoms relaxed, the pressure changes by +0.82 and −0.60 GPa, which is a bulk modulus of 35.4 GPa. Each 1% of volume changes a by 0.11% and c by 0.77%.", "The r²SCAN+rVV10 gap changes by −17 meV when squeezed and by +6 meV when stretched. Those make no single slope. The squeezed side alone gives a dE/d ln V of 0.87 eV and the stretched side 0.30, and neither counts as a result.", "The least direct gap changes by +29 meV when squeezed and by −30 meV when stretched, so its dE/d ln V is −1.49 eV and its dE/dP is 42.0 meV per GPa.", "Its elastic constants didn't settle whether the structure is mechanically stable, and these results are for it with its symmetry kept.", "The remaining notes are on the crystal's structure and ground state.", "At its size, the gap in r²SCAN+rVV10 is typically 20 to 40% too narrow, by our tests, and can be under half the real one."]}, "run_times": {"this_property": ["r²SCAN+rVV10 relaxation in a fixed cell, 7 runs (9 atoms, 288 k-points): from 12 s (2 steps) to 24 s (5 steps) on 16 vCPUs (AMD EPYC), summing to 2.2 min.", "r²SCAN+rVV10 single point with band energies, 3 runs (9 atoms, bands at 28 k-points): from 18 s (144 k-points) to 21 s (200 k-points) on 4 vCPUs (AMD EPYC), summing to 58 s.", "Together these used 39 vCPU-minutes."]}}